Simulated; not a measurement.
{"formula": "GeIrS", "space_group": "P2_1/c", "property": "Mössbauer parameters", "of": {"nucleus": "193Ir"}, "method": {"name": "r²SCAN", "program": "dft", "known_error": "These runs use's own PAW data, which differ from the ground state's."}, "notes": ["Spin–orbit coupling is left out, which can move the gradients at and beside Ir. In our tests it moved some heavy elements' by next to nothing, and Bi's in Bi₂Se₃ by over half."], "structure": {"cell": {"a": 5.955, "b": 5.985, "c": 6.099, "beta": 112.92}, "sites": [["Ge", "4e", 0.1631, 0.1347, 0.3194], ["Ir", "4e", 0.2376, 0.5028, 0.2111], ["S", "4e", 0.3406, 0.6169, 0.6289]], "relaxed_in": "r²SCAN", "starting_structure": "a guess, made by putting other elements into a known structure and scaling its cell"}, "values": {"sites": {"Ir": {"isomer_shift_mm_per_s": -0.6, "quadrupole_splitting_mm_per_s": 2.65, "Vzz_1e21_V_per_m2": 17.0, "asymmetry": 0.27, "Vzz_axis": "at 89° to its shortest bond (to Ge)"}}}, "ground_state": {"method": "r²SCAN", "program": "dft", "energy_above_hull_meV_per_atom": 0, "magnetic_order": "none"}, "notes_on_the_results": {"notes": ["The parameters are for atoms at rest. Velocities are for the γ ray of 73 keV. The splitting has the sign of eQVzz, for the ground level's tabulated quadrupole moment Q of +751 mb (Stone, IAEA, INDC(NDS)-0833, 2021).", "By Löwdin's projections in the DFT code, Ir's d orbitals hold 7.99 electrons, and dxy + dx²−y² − (dxz + dyz)/2 − dz² is +0.13, with z along the axis of Vzz. These counts move charge from anions to cations, so they compare only between sites with like neighbours, and to about 0.03 electron. A positive imbalance makes Vzz more positive, but uneven p orbitals, which aren't counted, often outweigh it.", "The isomer shift is against Ir metal, from the density at the nucleus by a straight line that is fitted to the measured shifts of 7 sites. So few sites make the known error itself unsure, and five of them are complex ions, which we calculated in salts of our own choice.", "The remaining notes are on the crystal's structure and ground state.", "At its size, the gap in r²SCAN is typically 20 to 40% too narrow, by our tests, and can be under half the real one."]}, "run_times": {"this_property": ["r²SCAN single point with electric field gradients (12 atoms, 192 k-points): 22 s on 4 vCPUs (Intel Xeon).", "r²SCAN single point (12 atoms, 192 k-points): 32 s on 4 vCPUs (AMD EPYC).", "Together these used 3.6 vCPU-minutes."]}}